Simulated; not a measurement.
{"formula": "NiIrCu", "space_group": "Cmcm", "property": "relaxed structure and formation energy", "method": {"name": "r²SCAN", "program": "our DFT code", "known_error": "On magnetic metals in our tests, it missed measured formation enthalpies by 0.08 eV per atom and volumes by 2% on average. Its competing phases and elements may have used any of our builds. Put on one zero, their energies agreed within 0.13 meV per atom in nine of ten, but about one magnetic run in fifty ended in another state."}, "notes": ["A learned potential took the relaxation's first steps, and DFT finished it. No distortion of lower symmetry was looked for, except any that an order of spins or orbitals brings, so the crystal may be unstable against one.", "The values with spin–orbit coupling rest on a further run, with no atom moved and the spins started along c. All the others leave it out. In our tests on six compounds, our DFT code and VASP differed by 0.01 eV per atom on average in the coupling's effect on the formation energy.", "The hull is built from a list of measured and predicted phases of these elements, in the same method. Most of those were relaxed by a learned potential and then loosely by DFT, which in a few left the potential's cell as it was.", "In our tests the cohesive energies of 22 transition metals missed by 0.4 eV per atom on average, and a compound carries its elements' errors in proportion.", "The states at the Fermi level are averaged over about 0.1 eV.", "The formation energy is relative to ferromagnetic fcc Ni, fcc Ir and fcc Cu.", "Our list of phases has no other structure of this formula, so none was compared."], "caution": "Some of these results are doubtful; see the notes after them.", "values": {"formation_energy_eV_per_atom": 0.081, "energy_above_hull_meV_per_atom": 95, "cohesive_energy_eV_per_atom": 5.14, "band_gap_eV": 0.0, "states_at_fermi_level_per_eV_per_atom": 0.9, "unenhanced_sommerfeld_coefficient_mJ_per_K2_per_mol_of_atoms": 2.12, "density_g_per_cm3": 14.26, "volume_Å3_per_atom": 12.2, "magnetic_order": "antiferromagnetic", "kind_of_order_is_decided_in_this_method": false, "net_moment_μB_per_formula_unit": 0.0, "formation_energy_with_spin_orbit_eV_per_atom": 0.068, "band_gap_with_spin_orbit_eV": 0.0, "states_at_fermi_level_with_spin_orbit_per_eV_per_atom": 0.94, "dimensions_of_bonding": 3, "is_polar": false, "nearest_neighbours_Å": {"Ni–Cu": 2.49, "Ni–Ir": 2.57}, "neighbours": {"Ni": "4 Cu (2 at 2.49 and 2 at 2.63 Å), 6 Ir (4 at 2.57 and 2 at 2.59 Å) and 2 Ni at 2.65 Å [anticuboctahedron]", "Ir": "6 Ni (4 at 2.57 and 2 at 2.59 Å), 2 Cu at 2.59 Å and 4 Ir (2 at 2.63 and 2 at 2.65 Å) [anticuboctahedron]", "Cu": "4 Ni (2 at 2.49 and 2 at 2.63 Å), 6 Cu (4 at 2.55 and 2 at 2.65 Å) and 2 Ir at 2.59 Å [anticuboctahedron]"}, "lowest_mixture_of_other_formulas": [{"formula": "NiIr", "space_group": "I4_1/amd", "share_of_atoms": 0.667, "formation_energy_eV_per_atom": -0.021, "structure_is_from": "Alexandria"}, {"formula": "Cu", "share_of_atoms": 0.333}], "energy_above_that_mixture_meV_per_atom": 95}, "structure": {"cell": {"a": 2.645, "b": 13.124, "c": 4.218}, "sites": [["Ni", "4c", 0, 0.1098, 0.25], ["Ir", "4c", 0, 0.4399, 0.25], ["Cu", "4c", 0, 0.7706, 0.25]], "relaxed_in": "r²SCAN", "before_relaxation": {"source": "a calculated one from the Alexandria database", "space_group": "Cmcm", "cell": {"a": 2.66, "b": 13.297, "c": 4.268}, "sites": [["Ni", "4c", 0, 0.1118, 0.25], ["Ir", "4c", 0, 0.4421, 0.25], ["Cu", "4c", 0, 0.7728, 0.25]]}}, "notes_on_the_results": {"notes": ["The magnetic order is undecided, since the lowest states are too close to rank with confidence. DFT often gives a metal weak moments that the real one lacks, so this one's may not be real."]}, "run_times": {"relaxation_and_ground_state": ["The learned potential PET-OMat, first guess at the structure, which DFT may not use (6 atoms): 8 s on 4 vCPUs (Intel Xeon).", "Our DFT code, r²SCAN single point, 12 runs: from 11 s (6 atoms, 450 k-points, light settings) to 55 s (12 atoms, 240 k-points, spin-polarised, light settings) on 4 vCPUs (Intel Xeon), summing to 6.0 min.", "Our DFT code, r²SCAN single point, 5 runs (12 atoms, spin-polarised): from 20 s (240 k-points, light settings) to 32 s (225 k-points, light settings) on 16 vCPUs (Intel Xeon), summing to 2.2 min.", "Our DFT code, r²SCAN relaxation, 3 runs (spin-polarised): from 18 s (6 atoms, 480 k-points, 7 steps) to 69 s (12 atoms, 630 k-points, 5 steps) on 16 vCPUs (Intel Xeon), summing to 1.9 min.", "Our DFT code, r²SCAN single point, 2 runs (6 atoms, 450 k-points, spin-polarised, light settings): 3.7 to 4.5 min each on 4 vCPUs (Intel Xeon).", "Our DFT code, r²SCAN single point, 7 runs (spin-polarised, light settings): from 34 s (12 atoms, 240 k-points) to 84 s (24 atoms, 120 k-points) on 16 vCPUs, summing to 5.7 min.", "Our DFT code, r²SCAN single point with band energies (12 atoms, 630 k-points, bands at 282 k-points, spin-polarised): 40 s on 16 vCPUs (Intel Xeon).", "Our DFT code, r²SCAN single point with density of states (12 atoms, 144 k-points, 1,152-point k-mesh for the density of states, spin-polarised): 55 s on 16 vCPUs (Intel Xeon).", "Our DFT code, r²SCAN+SOC single point with density of states (12 atoms, 144 k-points, 1,152-point k-mesh for the density of states): 76 s on 16 vCPUs (Intel Xeon).", "Together these used 4.3 vCPU-hours."]}}